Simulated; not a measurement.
{"material": "amorphous SiO₂/largely crystalline HfO₂ with an oxide layer of 75% Tc and 25% B", "family": "dipole layers between amorphous silica and largely crystalline hafnia", "design": {"dopant": "B", "codopant": "Tc", "share": 75}, "added_cations_1e14_per_cm2": {"B": 1.81, "Tc": 5.44}, "method": "Learned potentials made this structure. NEP89 quenched the two films, and PET-MAD relaxed them, and then, with every mass set to 25 u, melted the middle of the stack at 5000 K, held it at 3200 K for 4.5 ps, cooled it to 1400 K in 9 ps and then to 100 K, and relaxed it. r²SCAN at 500 eV (PAW, Γ point, dipole correction) then relaxed it for up to 12 steps, towards 0.12 eV/Å. Atoms tagged 0 stayed where the potentials put them, and those tagged 2 moved as one body. The undoped stacks' and crystalline oxides' values were calculated beforehand in the DFT code, with the same PAW files. A threshold shift is the vacuum step of a blank, which is the same stack with a layer of HfO₂, less this stack's. In trials with Tc alone, no chain of bonds joined the silica to the hafnia in 8 of 11 cells. The shift of such a cell is that of two separate faces with the oxide between them, and not of a bonded gate stack.", "check_against_measurements": "This method missed its check: for six elements, differences between mean shifts were 0.32 V off, where 0.25 was allowed and predicting no change gives 0.44. That supports a large change's direction, and not its size. The other quantities are unchecked. No measured shift was compared for B. No measured shift was compared for Tc.", "limits": "There is no silicon channel, gate metal or fixed charge, and the layer was put at the interface by hand. The potentials have no explicit long-range electrostatics. PET-MAD's energies favour large dipoles more than r²SCAN's do, so it probably exaggerates differences between layers. The slab's free faces can set its gap. The melt's height is fixed by an assumed volume for each oxide, which the added thickness mostly repeats.", "note": "This is one small glass. Its step scatters from glass to glass by 0.6 to 1.2 V, depending on the layer, so only the mean of many is a prediction. A state's shares are as the DFT code divides it among the atoms, and another division would give other shares.", "zero_of_the_shifts": "The blank only adds HfO₂ to HfO₂, which should shift nothing, yet its vacuum step lies 0.26 ± 0.05 V from that of the stack with no layer, for an unknown cause. So the zero of these shifts is unsure by about that much, and those from the blank were mostly more negative than the measured ones.", "r2SCAN": {"vacuum_step_hafnia_less_silica_eV": -0.706, "slab_gap_eV": 2.008, "highest_filled_state_shares": {"Si": 0.0, "O": 0.95, "Hf": 0.04, "B": 0.0, "Tc": 0.0}, "lowest_empty_state_shares": {"Si": 0.0, "O": 0.47, "Hf": 0.03, "B": 0.0, "Tc": 0.49}, "threshold_shift_V": -0.91, "largest_force_left_eV_per_angstrom": 0.212, "dopants": {"B": {"effective_coordination_number": 2.41, "oxygen_bond_angstrom": 1.31, "share_of_its_oxygens_on_Si": 0.2, "share_of_its_oxygens_on_Hf": 0.4}, "Tc": {"effective_coordination_number": 3.85, "oxygen_bond_angstrom": 1.718, "share_of_its_oxygens_on_Si": 0.04, "share_of_its_oxygens_on_Hf": 0.4}}, "Si_O_Si_bridges": 47, "oxygens_on_one_Si": 2, "O_O_bonds": 0}, "structure_from_the_learned_potentials": {"cell_angstrom": [10.5, 10.5, 31.0], "elements": "Si O Si O O O O O O Si O O O O Si Si O Si O Si O O O O Si O Si Si O O Si O O Si Si Si O O O Si O Si O O O Si Si Si Si O O O O O O O O O O O Si Si O O Si O O Si O O O O Hf O O O O O O O O O O O Hf Hf Hf O Hf O O O O O Hf Hf O O Hf O Hf O O O Hf O O O O Hf Hf O O Hf O O O O Hf Hf O O Hf Hf O O Hf O O Hf O O O Hf Hf O O O Hf O Hf O Hf O B O O O O O O O O O Tc O Tc O Tc O O O O O O O Tc O O O B O O O Tc Tc", "tags": "11101010110010101110000110000110000010011010110111100110111000100001110011112122211211121222111221212222121122212221211121121112211112211221222211111111111111111111111111111111", "positions_angstrom": [[5.076, 9.597, 11.32], [10.461, 0.805, 10.026], [2.364, 8.674, 11.28], [9.895, 1.526, 5.986], [5.935, 2.898, 12.139], [2.95, 8.216, 5.264], [3.784, 8.905, 12.062], [3.954, 6.67, 8.689], [8.492, 2.755, 12.371], [0.101, 0.329, 11.578], [7.539, 0.433, 5.217], [5.524, 9.154, 5.189], [1.578, 7.253, 11.462], [8.316, 4.594, 7.629], [7.921, 9.399, 11.308], [4.426, 3.384, 8.512], [3.304, 2.373, 12.363], [7.222, 4.559, 8.804], [1.773, 2.574, 10.29], [0.412, 2.685, 6.529], [1.203, 8.597, 7.175], [1.874, 0.763, 8.153], [1.94, 2.366, 6.112], [5.271, 8.747, 9.93], [8.192, 6.25, 10.935], [10.326, 4.081, 5.964], [7.068, 9.426, 5.659], [8.041, 10.284, 8.259], [0.317, 2.795, 8.158], [2.733, 8.79, 9.687], [1.761, 2.666, 11.914], [9.375, 7.399, 7.209], [2.1, 6.208, 6.758], [9.219, 7.242, 5.592], [4.06, 9.236, 5.918], [2.875, 1.327, 6.963], [0.617, 1.624, 12.437], [3.12, 4.274, 8.183], [8.546, 5.795, 5.267], [7.305, 3.6, 11.612], [6.506, 9.602, 12.088], [1.636, 7.568, 5.985], [8.132, 7.8, 11.344], [5.764, 4.244, 8.158], [7.379, 6.009, 9.541], [4.63, 2.224, 11.432], [8.265, 1.59, 6.094], [4.086, 8.28, 8.924], [0.556, 6.729, 10.295], [4.481, 3.052, 10.07], [7.748, 10.039, 9.816], [0.289, 7.352, 5.059], [3.415, 0.221, 5.92], [9.786, 5.89, 10.834], [1.321, 9.796, 11.735], [9.588, 9.929, 7.923], [7.497, 3.46, 10.002], [4.765, 0.663, 11.053], [9.176, 10.176, 12.009], [7.849, 1.303, 7.673], [10.303, 8.498, 7.973], [2.657, 5.803, 8.233], [1.421, 5.858, 9.265], [7.112, 9.356, 7.291], [8.732, 4.411, 6.086], [4.313, 8.902, 7.47], [8.168, 8.371, 5.058], [0.979, 1.716, 9.156], [7.516, 5.178, 11.979], [10.464, 8.04, 9.516], [4.19, 2.051, 7.609], [7.878, 3.098, 5.593], [7.857, 9.832, 20.594], [3.992, 5.152, 18.492], [9.77, 5.906, 20.376], [4.241, 8.349, 21.642], [0.837, 4.186, 25.941], [6.054, 5.642, 20.505], [4.339, 4.187, 25.942], [0.838, 9.436, 25.942], [9.59, 1.777, 23.932], [0.827, 3.091, 22.171], [3.668, 6.478, 16.671], [7.839, 9.435, 25.941], [9.507, 2.081, 21.737], [2.516, 7.358, 21.806], [4.267, 4.645, 20.553], [4.34, 9.435, 25.942], [0.676, 9.737, 20.464], [6.089, 9.753, 24.122], [6.087, 1.78, 23.932], [9.59, 9.752, 24.121], [4.25, 5.87, 22.281], [4.291, 0.721, 22.373], [0.888, 4.522, 20.741], [2.588, 8.285, 25.512], [4.335, 6.995, 25.879], [0.814, 8.468, 22.147], [9.59, 3.036, 25.514], [7.637, 3.12, 21.521], [4.339, 5.62, 24.412], [7.841, 4.186, 25.942], [7.841, 6.994, 25.882], [4.34, 1.746, 25.889], [5.961, 7.252, 21.778], [2.588, 4.504, 24.123], [6.18, 8.572, 20.079], [7.741, 8.366, 22.024], [9.59, 4.5, 24.119], [6.089, 3.035, 25.515], [9.59, 8.284, 25.513], [6.094, 0.507, 20.326], [0.839, 6.994, 25.886], [4.34, 0.373, 24.416], [2.583, 7.031, 23.928], [2.577, 5.872, 20.359], [0.84, 1.745, 25.888], [3.801, 5.714, 13.04], [8.043, 4.838, 20.356], [2.48, 6.768, 18.396], [2.591, 1.783, 23.934], [1.781, 8.121, 19.846], [9.584, 7.267, 21.849], [2.589, 3.037, 25.516], [1.105, 0.585, 21.998], [7.834, 0.64, 22.298], [2.677, 1.92, 21.839], [6.09, 4.503, 24.124], [6.09, 7.028, 23.93], [6.041, 1.796, 21.85], [7.966, 5.821, 22.205], [4.546, 3.151, 21.842], [2.557, 3.298, 20.314], [7.84, 0.37, 24.414], [0.838, 5.622, 24.412], [1.576, 8.053, 17.029], [9.459, 7.573, 17.022], [7.839, 1.744, 25.884], [0.84, 0.372, 24.415], [10.275, 4.576, 15.825], [7.841, 5.619, 24.412], [9.592, 7.028, 23.93], [6.089, 8.285, 25.512], [2.59, 9.756, 24.125], [8.603, 2.328, 13.602], [4.113, 2.314, 17.343], [0.872, 5.868, 22.309], [0.099, 10.07, 15.692], [2.808, 4.141, 15.054], [9.521, 0.623, 20.389], [5.151, 10.334, 18.029], [7.706, 6.625, 18.928], [8.668, 1.956, 14.768], [6.769, 7.78, 16.596], [7.975, 7.886, 17.763], [5.434, 4.731, 16.657], [5.542, 3.137, 17.58], [7.961, 9.527, 18.42], [4.717, 9.628, 19.468], [4.011, 8.156, 18.826], [9.722, 3.455, 20.234], [1.408, 4.139, 12.506], [9.536, 8.612, 20.294], [1.48, 6.422, 14.321], [0.191, 2.558, 17.558], [2.702, 0.028, 16.342], [10.237, 4.164, 17.444], [0.842, 10.364, 18.432], [6.778, 2.235, 16.939], [0.975, 5.166, 18.355], [4.379, 5.505, 17.207], [5.83, 3.341, 19.31], [8.621, 4.382, 18.056], [3.34, 0.057, 20.046], [2.395, 5.137, 13.759], [1.286, 9.78, 16.835]]}, "structure_after_r2SCAN": {"cell_angstrom": [10.5, 10.5, 31.0], "elements": "Si O Si O O O O O O Si O O O O Si Si O Si O Si O O O O Si O Si Si O O Si O O Si Si Si O O O Si O Si O O O Si Si Si Si O O O O O O O O O O O Si Si O O Si O O Si O O O O Hf O O O O O O O O O O O Hf Hf Hf O Hf O O O O O Hf Hf O O Hf O Hf O O O Hf O O O O Hf Hf O O Hf O O O O Hf Hf O O Hf Hf O O Hf O O Hf O O O Hf Hf O O O Hf O Hf O Hf O B O O O O O O O O O Tc O Tc O Tc O O O O O O O Tc O O O B O O O Tc Tc", "tags": "11101010110010101110000110000110000010011010110111100110111000100001110011112122211211121222111221212222121122212221211121121112211112211221222211111111111111111111111111111111", "positions_angstrom": [[5.078, 9.594, 11.316], [10.452, 0.808, 10.021], [2.369, 8.675, 11.267], [9.895, 1.526, 5.986], [5.966, 2.867, 12.126], [2.95, 8.216, 5.264], [3.787, 8.9, 12.051], [3.954, 6.67, 8.689], [8.535, 2.804, 12.348], [0.102, 0.327, 11.571], [7.539, 0.433, 5.217], [5.524, 9.154, 5.189], [1.591, 7.249, 11.442], [8.316, 4.594, 7.629], [7.921, 9.404, 11.309], [4.426, 3.384, 8.512], [3.321, 2.374, 12.356], [7.222, 4.565, 8.802], [1.798, 2.547, 10.274], [0.412, 2.685, 6.529], [1.203, 8.597, 7.175], [1.874, 0.763, 8.153], [1.94, 2.366, 6.112], [5.276, 8.74, 9.926], [8.188, 6.258, 10.93], [10.326, 4.081, 5.964], [7.068, 9.426, 5.659], [8.041, 10.284, 8.259], [0.317, 2.795, 8.158], [2.738, 8.798, 9.676], [1.781, 2.649, 11.894], [9.375, 7.399, 7.209], [2.1, 6.208, 6.758], [9.219, 7.242, 5.592], [4.06, 9.236, 5.918], [2.875, 1.327, 6.963], [0.632, 1.62, 12.427], [3.12, 4.274, 8.183], [8.546, 5.795, 5.267], [7.314, 3.61, 11.606], [6.504, 9.605, 12.085], [1.636, 7.568, 5.985], [8.129, 7.806, 11.335], [5.764, 4.244, 8.158], [7.377, 6.017, 9.533], [4.647, 2.216, 11.425], [8.265, 1.59, 6.094], [4.09, 8.277, 8.923], [0.555, 6.728, 10.288], [4.494, 3.052, 10.068], [7.744, 10.041, 9.815], [0.289, 7.352, 5.059], [3.415, 0.221, 5.92], [9.781, 5.893, 10.828], [1.323, 9.797, 11.709], [9.588, 9.929, 7.923], [7.506, 3.469, 9.996], [4.767, 0.657, 11.031], [9.179, 10.178, 12.005], [7.849, 1.303, 7.673], [10.303, 8.498, 7.973], [2.657, 5.803, 8.233], [1.415, 5.856, 9.256], [7.112, 9.356, 7.291], [8.732, 4.411, 6.086], [4.313, 8.902, 7.47], [8.168, 8.371, 5.058], [0.976, 1.71, 9.152], [7.496, 5.19, 11.968], [10.466, 8.043, 9.514], [4.19, 2.051, 7.609], [7.878, 3.098, 5.593], [8.088, 9.612, 20.235], [4.184, 5.093, 18.126], [10.004, 5.705, 20.079], [4.486, 8.122, 21.367], [1.077, 3.985, 25.615], [6.299, 5.416, 20.124], [4.578, 3.985, 25.615], [1.078, 9.234, 25.615], [9.83, 1.576, 23.606], [1.069, 2.892, 21.855], [3.638, 6.328, 16.281], [8.078, 9.233, 25.614], [9.735, 1.874, 21.405], [2.753, 7.16, 21.504], [4.49, 4.458, 20.17], [4.579, 9.233, 25.615], [0.904, 9.561, 20.177], [6.329, 9.551, 23.795], [6.326, 1.578, 23.606], [9.829, 9.55, 23.794], [4.492, 5.634, 21.926], [4.532, 0.531, 22.048], [1.116, 4.318, 20.437], [2.827, 8.083, 25.186], [4.575, 6.793, 25.553], [1.044, 8.279, 21.846], [9.829, 2.834, 25.188], [7.848, 2.902, 21.142], [4.579, 5.418, 24.085], [8.08, 3.984, 25.616], [8.081, 6.792, 25.556], [4.58, 1.544, 25.562], [6.19, 7.029, 21.433], [2.828, 4.302, 23.797], [6.374, 8.353, 19.686], [7.95, 8.164, 21.668], [9.829, 4.298, 23.793], [6.329, 2.833, 25.188], [9.829, 8.082, 25.186], [6.327, 0.286, 19.975], [1.078, 6.792, 25.559], [4.58, 0.171, 24.09], [2.822, 6.829, 23.601], [2.781, 5.69, 20.028], [1.079, 1.543, 25.561], [3.869, 5.5, 13.118], [8.281, 4.634, 20.027], [2.61, 6.625, 18.108], [2.83, 1.581, 23.607], [2.033, 7.974, 19.564], [9.812, 7.074, 21.53], [2.828, 2.835, 25.19], [1.344, 0.402, 21.68], [8.069, 0.428, 21.956], [2.927, 1.733, 21.51], [6.33, 4.301, 23.797], [6.329, 6.826, 23.603], [6.276, 1.566, 21.529], [8.18, 5.626, 21.877], [4.81, 2.937, 21.42], [2.782, 3.119, 19.981], [8.08, 0.168, 24.088], [1.078, 5.42, 24.085], [1.42, 7.839, 16.872], [9.115, 7.38, 16.213], [8.078, 1.542, 25.557], [1.08, 0.171, 24.088], [10.309, 4.709, 15.552], [8.081, 5.418, 24.086], [9.832, 6.826, 23.603], [6.328, 8.083, 25.185], [2.83, 9.554, 23.798], [8.781, 2.555, 13.612], [3.957, 2.181, 17.003], [1.114, 5.675, 21.993], [-0.04, 9.926, 15.639], [2.567, 4.037, 15.055], [9.747, 0.424, 20.058], [5.338, 10.238, 17.641], [8.05, 6.471, 18.598], [8.986, 2.327, 14.786], [6.434, 7.612, 16.621], [7.941, 7.7, 17.379], [5.34, 4.516, 16.154], [5.444, 2.929, 17.098], [8.215, 9.313, 18.054], [4.954, 9.489, 19.073], [4.166, 8.05, 18.454], [9.966, 3.246, 19.92], [1.415, 4.147, 12.433], [9.787, 8.42, 19.984], [1.527, 6.459, 14.189], [0.397, 2.492, 17.004], [2.676, -0.383, 15.779], [10.367, 4.072, 17.092], [1.196, 10.296, 18.17], [6.571, 1.983, 16.333], [1.115, 5.005, 18.048], [4.411, 5.379, 16.788], [5.874, 3.118, 18.788], [8.774, 4.153, 17.799], [3.604, -0.097, 19.72], [2.371, 5.084, 13.752], [1.301, 9.573, 16.572]]}, "run_times": ["melt and quench of 2 cells with the learned potential PET-MAD, 64 runs (176 atoms): 3,810 to 7,221 s each on 4 vCPUs (AMD EPYC).", "r²SCAN relaxation, 127 runs (176 atoms): 197 to 989 s each on 16 vCPUs (AMD EPYC, Intel Xeon).", "HSE06 single point, 3 runs (176 atoms): 1,290 to 1,454 s each on 16 vCPUs (AMD EPYC, Intel Xeon)."]}